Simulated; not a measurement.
{"series": "Guests making the same hops into vacancies of amorphous Ta₂N, in which only the guest changes", "guest": "P", "host": "amorphous Ta₂N", "what": "One P atom on a site of Ta, hopping into a vacancy of that site's element beside it. A real glass needn't diffuse by vacancies, which can close up, above all when it's warm.", "method": "Plane-wave PAW DFT in our DFT code, in neutral cells at the host's own lattice, with a Gaussian smearing of 0.1 eV and no vibrational terms. r²SCAN relaxed the atoms to about 0.025 eV/Å, and ran climbing-image elastic bands to 0.06, at the one k-point (¼, ¼, ¼) and without the program's default test that a top has only one unstable direction. Its energies are single points with a search for lower electronic states, on a shifted 2×2×2 mesh, with a smooth cutoff centred on 510 eV, and are extrapolated to no smearing. PBEsol and RPBE have the same structures, scaled to the host's volume in that functional, with no relaxation or search of their own, so a very low barrier can come out negative. They start from r²SCAN's state, or for a foreign guest from V to Ni afresh, with a moment on it.", "search": "The learned potential PET-MAD-S 1.6 tried 24 random vacancies, each with up to three of its nearest like atoms. 23 stayed open at both ends of a hop with a barrier, and each took its easiest such hop. r²SCAN ran 12 of them for the host's own atom, and these are among those that it confirmed. So they aren't a fair sample of all its sites, and probably favour that atom over a guest. A guest starts from that atom's band. The potential also relaxed three bowed paths for it, and r²SCAN ran the lowest that went another way, if that was about as low. Other neighbours' hops, and the vacancy's way back round the guest, weren't tried.", "definitions": "The substitution energy is that of exchanging a host atom for the guest, with both elements as reservoirs. It and the binding count from any lower state to which the host relaxed once its atom was put back (host_settled_by_eV). A vacancy's formation energy is against its own element too. The binding is positive where the guest makes the vacancy cheaper to form. The barrier is the path's top over its start. The activation over the host's own atom is the guest's barrier, less that atom's on the same hop and less the binding. An element's reference is its crystal, relaxed in each functional: black P, which swells by over 30% in RPBE; body-centred cubic Ta. A rate is (kT/h) exp(−barrier/kT), with that prefactor assumed, for a guest that is already at the start. It ignores the hop back, and so is no rate of diffusion. Neighbours lie within 0.45 Å of the sum of the two covalent radii. Charges and volumes are Bader's, and are null where the program warned of unstable basins at or beside the guest, and for Be, whose charges proved erratic. Moments are Hirshfeld's, and in a host that is otherwise no magnet a small one on the cell alone may be an artefact. atoms_near lists those within 3.6 Å of the guest, by their x, y and z from it in Å. band is at the one k-point, and gives each image's distance of the guest from its start in Å, and its energy in eV. Of the other bands, an unfinished one was usually stopped as too high, so its top is no saddle, and one to no well ends under 0.05 eV below its top. band's_warnings are the program's own codes. estimated_change_at_a_relaxed_volume_eV comes from the pressures and the bulk modulus, and isn't included in any value.", "lab_check": "This sort of host hasn't been checked. In metallic glasses, changes between guests in the main method's mean activation over the host's own atom missed those in measured activation energies of diffusion by 105% of their size.", "known_errors": "Sites differ, and one guest's barriers in one host scatter by a median 60% of their mean. A missed path leaves a barrier too high. Twice as many bowed paths from another seed moved 48 barriers by a mean of 0.000 eV (0.0% of their mean size). Going from the one k-point to the mesh moved 1309 barriers of voids and vacancies by a mean of 0.05 eV (5% of their mean size), and a 3×3×3 mesh then moved 16 voids' barriers by a mean of 0.02 eV (1% of their mean size). VASP's r²SCAN, on the same structures, differed from 23 barriers by a mean of 0.005 eV (0.5% of their mean size). The test of a top's order left 13 voids' barriers unchanged, 12 of them in metallic glasses. Three more, in trial cells of nitrides, gave no comparison, as the repeat found a lower start. No larger cell was tried.", "the_host": {"cells": "3 periodic cells with no surface, chosen from four or five for a low energy and no strong Bragg peak, though so small a cell can be partly ordered or demixed. Learned potentials quenched them from the melt (NEP89, under 1 GPa, at about 600 K/ps; PET-MAD-S 1.6 at about 3000 K/ps), with springs to keep hot anions from pairing. The learned PET-MAD-S 1.6 annealed each briefly and kept whichever of 460 or more local disturbances, swaps of unlike atoms among them, lowered it, and r²SCAN relaxed it to about zero stress. Such a glass can still settle further, and a deposited film can be more porous, less pure or crystalline.", "atoms_in_a_cell": {"N": 36, "Ta": 72}, "in_r²SCAN_without_spin": {"density_g_cm3": 14.87, "one_cell's_rough_bulk_modulus_GPa": 240, "states_at_the_Fermi_level_per_eV_and_atom": 0.42, "mean_Bader_charges_e": {"N": -1.76, "Ta": 0.88}}}, "over_the_hops": {"on_Ta_sites": {"substitution_energy_eV": {"count": 4, "mean": {"r²SCAN": 1.02, "PBEsol": 0.96, "RPBE": 0.97}, "r²SCAN's_range": [-0.62, 3.11], "r²SCAN's_standard_error": 0.81, "methods'_agreement_beyond_0.05_eV": {"on_each_member's_sign": {"agree": 4, "disagree": 0}, "on_each_pair's_order": {"agree": 6, "disagree": 0}}}, "binding_to_the_vacancy_eV": {"count": 1, "mean": {"r²SCAN": 0.63, "PBEsol": 0.33, "RPBE": 0.68}, "methods'_agreement_beyond_0.05_eV": {"on_each_member's_sign": {"agree": 1, "disagree": 0}}}, "barrier_eV": {"count": 2, "mean": {"r²SCAN": 0.71, "PBEsol": 0.6, "RPBE": 0.64}, "r²SCAN's_range": [0.43, 0.99], "r²SCAN's_standard_error": 0.28, "methods'_agreement_beyond_0.05_eV": {"on_each_member's_sign": {"agree": 2, "disagree": 0}, "on_each_pair's_order": {"agree": 1, "disagree": 0}}}, "activation_over_the_host's_own_atom_eV": {"count": 1, "mean": {"r²SCAN": -0.92, "PBEsol": -0.54, "RPBE": -0.99}, "methods'_agreement_beyond_0.05_eV": {"on_each_member's_sign": {"agree": 1, "disagree": 0}}}}}, "hops": [{"hop": 1, "cell": 1, "between_sites_of": "Ta", "left_the_site": "With no vacancy beside it, the guest slid 1.2 Å off the site.", "no_binding": "Beside the vacancy the guest led to an arrangement that is lower for the host's own atom too, and that gain would count as binding.", "doubts": ["At the start, the guest lies over 1 Å from its place in the hop of the host's own atom.", "Some of these results are doubtful; see the notes after them."], "barrier_eV": {"r²SCAN": 0.99, "PBEsol": 0.83, "RPBE": 0.87}, "end_over_start_eV": {"r²SCAN": -1.11, "PBEsol": -1.07, "RPBE": -1.07}, "substitution_energy_eV": {"r²SCAN": 0.2, "PBEsol": 0.16, "RPBE": 0.24}, "barrier_of_the_host's_own_atom_eV": {"r²SCAN": 0.29, "PBEsol": 0.47, "RPBE": 0.35}, "vacancy's_formation_energy_with_no_guest_eV": {"r²SCAN": 2.66, "PBEsol": 2.77, "RPBE": 2.37}, "log10_of_the_hop's_rate_per_s": {"100 °C": {"r²SCAN": -0.5, "PBEsol": 1.7, "RPBE": 1.1, "spread": 2.2}, "400 °C": {"r²SCAN": 5.7, "PBEsol": 6.9, "RPBE": 6.6, "spread": 1.2}}, "in_r²SCAN": {"with_no_vacancy": {"distance_from_the_site_Å": 1.2, "neighbours": {"N": {"count": 1, "shortest_Å": 1.79, "mean_Å": 1.79}, "Ta": {"count": 6, "shortest_Å": 2.54, "mean_Å": 2.67}}, "charge_e": -0.45, "volume_Å³": 16.4, "moment_μB": 0.0}, "at_the_start": {"neighbours": {"Ta": {"count": 5, "shortest_Å": 2.46, "mean_Å": 2.66}}, "charge_e": -1.16, "volume_Å³": 21.6, "moment_μB": 0.0}, "at_the_top": {"neighbours": {"Ta": {"count": 5, "shortest_Å": 2.51, "mean_Å": 2.78}}, "charge_e": -0.98, "volume_Å³": 22.2, "moment_μB": 0.0, "atoms_near": "Ta -1.36 0.56 -2.04; Ta 2.67 0.29 0.22; N 1.58 1.98 1.00; N 0.49 -0.66 -2.71; Ta 1.12 -1.49 2.16; Ta 0.82 2.66 -0.78; N -0.18 -0.13 2.93; Ta -1.87 -1.20 1.94; N -0.24 -2.74 1.25; N -2.13 -1.42 -2.13; Ta 1.30 1.33 2.80; N 2.58 1.57 -1.60; N -3.32 -0.42 0.72; Ta 2.29 -1.71 -1.99; Ta 1.42 0.99 -3.14"}, "moving_most_across_the_top": "the guest", "at_the_end": {"neighbours": {"Ta": {"count": 6, "shortest_Å": 2.35, "mean_Å": 2.65}}, "charge_e": -1.38, "volume_Å³": 20.6, "moment_μB": 0.0}, "jump_Å": 3.97, "neighbours_left_behind": 5, "other_atoms_that_moved_over_1_Å": [], "band": [[0.0, 0.0], [0.5, 0.54], [1.1, 0.98], [1.6, 0.74], [2.1, 0.09], [2.5, -0.4], [2.8, -0.63], [2.9, -0.57], [3.2, -0.6], [3.7, -0.92], [4.0, -1.13]], "other_bands'_tops_eV": ["1.06"], "moved_with_spin": false, "rise_in_the_cell's_pressure_from_start_to_top_GPa": 0.02, "estimated_change_at_a_relaxed_volume_eV": {"barrier": 0.0}}, "notes_on_the_results": {"doubts": ["At the end, the guest lies over 1 Å from its place in the hop of the host's own atom."]}}, {"hop": 2, "cell": 1, "between_sites_of": "Ta", "no_barrier": "The guest hardly rests at its start, as its path rises by under 0.05 eV, on the band or in the single points.", "no_binding": "The guest's places with and without the vacancy are 1.1 Å apart, so the difference between two sites might count as binding.", "substitution_energy_eV": {"r²SCAN": 1.38, "PBEsol": 1.32, "RPBE": 1.28}, "barrier_of_the_host's_own_atom_eV": {"r²SCAN": 1.17, "PBEsol": 1.09, "RPBE": 1.15}, "vacancy's_formation_energy_with_no_guest_eV": {"PBEsol": 1.79, "RPBE": 1.34}, "in_r²SCAN": {"with_no_vacancy": {"distance_from_the_site_Å": 0.6, "neighbours": {"N": {"count": 1, "shortest_Å": 1.77, "mean_Å": 1.77}, "Ta": {"count": 7, "shortest_Å": 2.51, "mean_Å": 2.75}}, "charge_e": -0.21, "volume_Å³": 14.9, "moment_μB": 0.0}, "at_the_start": {"neighbours": {"N": {"count": 1, "shortest_Å": 1.73, "mean_Å": 1.73}, "Ta": {"count": 6, "shortest_Å": 2.56, "mean_Å": 2.73}}, "charge_e": -0.01, "volume_Å³": 15.9, "moment_μB": 0.0, "atoms_near": "N 1.54 0.47 0.66; N -2.05 -1.27 -0.26; Ta -0.74 2.09 -1.28; Ta -1.50 -1.09 1.78; Ta 2.18 -1.41 0.18; N -1.71 1.85 0.70; Ta -0.37 -2.58 -0.62; Ta 1.87 2.29 -0.22; Ta -2.46 -0.02 -1.77; N -0.85 0.38 3.05; N 2.63 -0.96 -1.79; N -0.49 -2.06 -2.65; Ta 2.48 0.90 2.39"}}}, {"hop": 3, "cell": 2, "between_sites_of": "Ta", "doubts": ["Some of these results are doubtful; see the notes after them."], "barrier_eV": {"r²SCAN": 0.43, "PBEsol": 0.37, "RPBE": 0.4}, "end_over_start_eV": {"r²SCAN": -0.46, "PBEsol": -0.46, "RPBE": -0.44}, "substitution_energy_eV": {"r²SCAN": -0.62, "PBEsol": -0.72, "RPBE": -0.42}, "binding_to_the_vacancy_eV": {"r²SCAN": 0.63, "PBEsol": 0.33, "RPBE": 0.68}, "activation_over_the_host's_own_atom_eV": {"r²SCAN": -0.92, "PBEsol": -0.54, "RPBE": -0.99}, "barrier_of_the_host's_own_atom_eV": {"r²SCAN": 0.72, "PBEsol": 0.58, "RPBE": 0.71}, "vacancy's_formation_energy_with_no_guest_eV": {"r²SCAN": 1.71, "PBEsol": 1.98, "RPBE": 1.4}, "log10_of_the_hop's_rate_per_s": {"100 °C": {"r²SCAN": 7.1, "PBEsol": 7.9, "RPBE": 7.5, "spread": 0.8}, "400 °C": {"r²SCAN": 9.9, "PBEsol": 10.4, "RPBE": 10.1, "spread": 0.5}}, "in_r²SCAN": {"with_no_vacancy": {"distance_from_the_site_Å": 0.6, "neighbours": {"Ta": {"count": 7, "shortest_Å": 2.49, "mean_Å": 2.75}}, "charge_e": -1.37, "volume_Å³": 20.1, "moment_μB": 0.0}, "at_the_start": {"neighbours": {"Ta": {"count": 5, "shortest_Å": 2.42, "mean_Å": 2.64}}, "charge_e": -1.26, "volume_Å³": 22.2, "moment_μB": 0.0, "atoms_near": "Ta -0.31 -0.87 2.24; Ta 1.97 0.62 -1.46; Ta -2.20 -1.28 -0.23; Ta 1.43 -2.15 -0.23; N 1.38 -1.30 -2.09; N -0.69 2.85 0.50; Ta -2.65 1.58 0.30; N -1.80 -1.48 -2.22; N 0.46 0.93 3.06; N 0.45 -3.04 1.29; Ta -0.37 3.00 -1.67; N -2.18 2.10 -1.67"}, "at_the_top": {"neighbours": {"Ta": {"count": 3, "shortest_Å": 2.39, "mean_Å": 2.46}}, "charge_e": -1.17, "volume_Å³": 22.9, "moment_μB": 0.0, "atoms_near": "Ta -1.06 -0.98 1.90; Ta 1.45 0.46 -1.87; Ta 0.78 -2.38 -0.59; N 0.67 -1.43 -2.41; N -0.33 0.79 2.82; N -1.41 2.69 0.15; Ta -2.88 -1.37 -0.49; Ta 1.63 -0.09 2.82; N -0.26 -3.21 0.91; Ta 3.22 -1.06 0.11; Ta 0.44 3.40 0.80"}, "moving_most_across_the_top": "the guest", "at_the_end": {"neighbours": {"Ta": {"count": 5, "shortest_Å": 2.54, "mean_Å": 2.59}}, "charge_e": -1.29, "volume_Å³": 22.1, "moment_μB": 0.0}, "jump_Å": 1.8, "neighbours_left_behind": 2, "other_atoms_that_moved_over_1_Å": [], "band": [[0.0, 0.0], [0.2, 0.07], [0.5, 0.27], [0.8, 0.4], [1.1, 0.25], [1.4, -0.12], [1.7, -0.4], [1.8, -0.48]], "other_bands'_tops_eV": ["0.40"], "moved_with_spin": false, "rise_in_the_cell's_pressure_from_start_to_top_GPa": 0.01, "estimated_change_at_a_relaxed_volume_eV": {"barrier": 0.0}}, "notes_on_the_results": {"doubts": ["At the start, a host atom lies over 1 Å from its place in the hop of the host's own atom.", "At the end, the guest lies over 1 Å from its place in the hop of the host's own atom."]}}, {"hop": 4, "cell": 3, "between_sites_of": "Ta", "no_barrier": "The guest hardly rests at its start, as its path rises by under 0.05 eV, on the band or in the single points.", "no_binding": "The guest's places with and without the vacancy are 2.7 Å apart, so the difference between two sites would count as binding.", "doubts": ["At the start, the guest lies over 1 Å from its place in the hop of the host's own atom."], "substitution_energy_eV": {"r²SCAN": 3.11, "PBEsol": 3.08, "RPBE": 2.8}, "barrier_of_the_host's_own_atom_eV": {"r²SCAN": 0.5, "PBEsol": 0.61, "RPBE": 0.48}, "vacancy's_formation_energy_with_no_guest_eV": {"PBEsol": 2.78, "RPBE": 2.59}, "in_r²SCAN": {"with_no_vacancy": {"distance_from_the_site_Å": 0.9, "neighbours": {"N": {"count": 1, "shortest_Å": 1.73, "mean_Å": 1.73}, "Ta": {"count": 5, "shortest_Å": 2.51, "mean_Å": 2.68}}, "charge_e": 0.12, "volume_Å³": 14.9, "moment_μB": 0.0}, "at_the_start": {"neighbours": {"N": {"count": 1, "shortest_Å": 1.7, "mean_Å": 1.7}, "Ta": {"count": 6, "shortest_Å": 2.46, "mean_Å": 2.8}}, "charge_e": -0.05, "volume_Å³": 17.6, "moment_μB": 0.0, "atoms_near": "N -1.66 -0.19 -0.33; Ta 0.74 -2.27 0.60; Ta 1.54 2.04 0.36; N 1.81 1.27 -1.49; Ta -1.28 -1.18 -2.16; Ta 1.81 -0.06 2.17; Ta 0.89 0.30 -2.93; Ta -2.22 -2.06 0.60; Ta 3.20 -0.18 -0.83; Ta -3.38 0.75 0.16; N -1.31 0.83 -3.12; N -2.33 2.67 -0.38"}}}], "run_times": ["r²SCAN relaxations and elastic bands in our DFT code, for a hop into a vacancy, 4 runs (107 atoms): 40 to 65 s each on one H200.", "searches for lower electronic states, and single points in r²SCAN, PBEsol and RPBE, in our DFT code, 6 runs (107 to 108 atoms): 59 to 171 s each on one H200.", "a search for paths on the learned potential PET-MAD-S 1.6, 4 runs (107 atoms): 87 to 870 s each on 4 vCPUs (AMD EPYC).", "r²SCAN relaxations and elastic bands in our DFT code, for a hop into a vacancy, 4 runs (107 atoms): 840 to 4,026 s each on 16 vCPUs (AMD EPYC, AMD EPYC 9755).", "searches for lower electronic states, and single points in r²SCAN, PBEsol and RPBE, in our DFT code, 8 runs (107 to 108 atoms): 1,296 to 9,279 s each on 16 vCPUs (AMD EPYC, AMD EPYC 9755, Intel Xeon, Intel Xeon Platinum 8488C).", "r²SCAN relaxations in our DFT code, of a guest on the host's site, 4 runs (108 atoms): 377 to 563 s each on 8 vCPUs (AMD EPYC).", "r²SCAN relaxation of an element's crystal in our DFT code, 2 runs (1 to 4 atoms): 11 to 27 s each on 8 vCPUs (AMD EPYC).", "PBEsol relaxation of an element's crystal in our DFT code, 2 runs (1 to 4 atoms): 8 to 21 s each on 8 vCPUs (AMD EPYC).", "RPBE relaxation of an element's crystal in our DFT code, 2 runs (1 to 4 atoms): 9 to 36 s each on 8 vCPUs (AMD EPYC).", "searches for lower electronic states, and single points in r²SCAN, PBEsol and RPBE, in our DFT code (108 atoms): 56 s on one H100."]}